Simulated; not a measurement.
{"formula": "Ba3P14", "space_group": "P2_1/c", "property": "refractive index and optical absorption", "method": {"name": "r²SCAN by independent particles, moved to HSE06's gap, without excitons, local fields, phonons or spin–orbit coupling", "program": "dft", "known_error": "In our tests on 54 crystals with direct gaps over 1.2 eV, it missed the refractive index measured below the gap by 3% on average, while Abbe numbers were about a quarter too high, and absorption near the edge was often only half the measured."}, "notes": ["Local fields, which are strong in a molecule or a molecular ion, would lower the index most along its bonds, and can halve the birefringence.", "The onsets share the error of HSE06's gap. In our tests on 150 semiconductors to which it gave 1 to 4 eV, HSE06 missed the measured gap by 0.3 eV on average, and was up to about 1 eV too narrow in ionic ones.", "Coordinates of k are in the reciprocal axes of the conventional cell.", "The remaining notes are on the crystal's structure and ground state.", "The gap in r²SCAN is typically 20 to 30% too narrow, by our tests."], "values": {"refractive_index_at_long_wavelengths": 2.74, "electronic_permittivity": 7.53, "refractive_index_at_589_nm": 3.05, "refractive_index_at_589_nm_by_polarisation": {"along b": 3.01, "at 14° from c": 3.02, "at 46° from a": 3.13}, "birefringence_at_long_wavelengths": 0.068, "birefringence_at_589_nm": 0.125, "abbe_number": null, "onset_of_direct_absorption_at_1_per_μm_eV": 2.57, "onset_above_band_gap_eV": 0.12, "onset_of_direct_absorption_at_10_per_μm_eV": 2.76, "direct_absorption_at_589_nm_per_μm": 0, "efficiency_of_an_ideal_solar_cell_0.5_μm_thick_by_direct_absorption_percent": 10.4}, "structure": {"cell": {"a": 6.563, "b": 13.136, "c": 12.097, "beta": 122.28}, "sites": [["Ba", "2a", 0, 0, 0], ["Ba", "4e", 0.1783, 0.1518, 0.3841], ["P", "4e", 0.0534, 0.1512, 0.6494], ["P", "4e", 0.263, 0.2247, 0.1431], ["P", "4e", 0.2807, 0.011, 0.686], ["P", "4e", 0.296, 0.0864, 0.8557], ["P", "4e", 0.3732, 0.7141, 0.7258], ["P", "4e", 0.3884, 0.6815, 0.5525], ["P", "4e", 0.4083, 0.5632, 0.8142]], "relaxed_in": "r²SCAN", "starting_structure": "a measured one from the Crystallography Open Database"}, "ground_state": {"method": "r²SCAN", "program": "dft", "energy_above_hull_meV_per_atom": 0, "magnetic_order": "none"}, "notes_on_the_results": {"notes": ["Every transition is moved up by 0.46 eV, which makes the least direct gap 2.56 eV, as in HSE06. The band gap in HSE06 is 2.45 eV, and without phonons nothing is absorbed between the two.", "The transition across r²SCAN's least direct gap, at a point near k = (0.46, 0.14, −0.59), is weak: its Kane energy 2|p|²/m is 0.31 eV, as a mean over polarisations. The first transition at that point whose mean Kane energy is 1 eV or more lies 0.92 eV higher.", "Some polarisation reaches 1 per μm at 2.56 eV, and at 2.64 eV all of them do, a spread of 0.08 eV. The first polarisation lies at 49° from a and the last at 22° from c, 84° apart.", "Up to 10 eV, the mean ε₂, smoothed, has a peak of 11 at 6.0 eV.", "The mean index rises by 0.4368 from 656 to 486 nm, for an Abbe number of 4.7, which doesn't count, since the crystal absorbs at or near those wavelengths.", "Sunlight (AM1.5G) offers 6.8 mA/cm² above the band gap of 2.45 eV, of which a film 500 nm thick on a mirror, with no reflection at its front, absorbs 5.3 by direct transitions. With only the radiative loss of a perfect absorber with that gap, a film's efficiency would be 10.4%."]}, "run_times": {"this_property": ["HSE06 single point with band energies (34 atoms, 8 k-points, bands at 6 k-points): 43 s on 32 vCPUs (AMD EPYC).", "r²SCAN single point with independent-particle optics, 2 runs (34 atoms, 24 k-points): 28 s (1 k-point for the optics, 90 empty bands) and 14 min (189 empty bands) on 16 vCPUs (AMD EPYC).", "Together these used 4.2 vCPU-hours."]}}